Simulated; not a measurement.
{"formula": "Sr2RhN", "space_group": "P4/mmm", "property": "surface energy and work function", "of": {"face": "(1 1 0)", "termination": "half a plane of Sr, with RhN at 1.88 Å beneath it as cut"}, "method": {"name": "r²SCAN+rVV10 on a slab", "program": "dft"}, "notes": ["The cut leaves half of one plane on each side, and a face that ends in a whole plane can have very different values.", "The cut breaks 14.0 Sr–Rh (3.26 Å) and 7.0 Sr–N (2.66 Å) bonds per nm², for the two new faces together.", "The slab is bare and stoichiometric. A learned potential (PET-OMat) chose its cut and starting positions, from which r²SCAN+rVV10 relaxed it, with its middle held."], "caution": "Some of these results are doubtful; see the notes after them.", "structure": {"cell": {"a": 5.32, "c": 3.786}, "sites": [["Sr", "2e", 0, 0.5, 0.5], ["Rh", "1a", 0, 0, 0], ["N", "1b", 0, 0, 0.5]], "relaxed_in": "r²SCAN+rVV10", "starting_structure": "a calculated one from the Alexandria database", "slab": {"atoms": 32, "thickness_A": 15.0, "surface_cell": {"a": 7.52, "b": 7.57, "gamma": 90.0}}}, "values": {"surface_energy_J_per_m2": null, "work_function_eV": null}, "ground_state": {"method": "r²SCAN+rVV10", "program": "dft", "energy_above_hull_meV_per_atom": 37, "magnetic_order": "none"}, "notes_on_the_results": {"notes": ["More than 3.5 Å below the face, neighbouring atoms move 0.6 Å against each other as the slab relaxes, so it may no longer be a piece of this crystal. So its figures are unreliable, and none is given as a value."], "on_the_method": {"known_error": "None applies, since it gives no value."}}, "run_times": {"this_property": ["The learned potential PET-OMat, first guess at the structure, which DFT may not use (4 atoms): 7 s on 4 vCPUs (AMD EPYC).", "The learned potential PET-OMat, screening and relaxations of candidate slabs, 3 runs (at most 112 atoms): from 31 s (1 face) to 4.0 min (12 faces) on 16 vCPUs, summing to 5.3 min.", "r²SCAN+rVV10 relaxation in a fixed cell, 5 runs (cell with vacuum): from 22 s (16 atoms, 49 k-points, 5 steps) to 2.0 min (32 atoms, 28 k-points, 6 steps) on 16 vCPUs (Intel Xeon), summing to 4.8 min.", "r²SCAN+rVV10 single point, 8 runs: from 19 s (8 atoms, 1,188 k-points) to 2.1 min (32 atoms, 66 k-points, cell with vacuum) on 16 vCPUs (Intel Xeon), summing to 6.2 min.", "r²SCAN+rVV10 single point (4 atoms, 2,178 k-points): 26 s on 4 vCPUs (Intel Xeon).", "Together these used 4.4 vCPU-hours.", "These runs were for 5 cuts of its faces together."]}}